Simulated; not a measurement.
{"formula": "BiF3", "space_group": "Pnma", "property": "refractive index and optical absorption", "method": {"name": "r²SCAN with spin–orbit coupling, by independent particles, with the shift that would give HSE06's gap without the coupling, and without excitons, local fields or phonons", "program": "dft", "known_error": "In our tests it missed 15 measured gaps of compounds of Tl, Pb or Bi by 0.4 eV on average, mostly too low, and eight refractive indices were 4% too high."}, "notes": ["Each transition is smeared by 0.1 eV, which limits how well an onset is placed.", "The remaining notes are on the crystal's structure and ground state.", "A crystal with this formula and space group has been made, but this one began from another, predicted structure, and needn't have the same arrangement of atoms.", "Without spin–orbit coupling, the gap in r²SCAN of a compound of Pb, Bi or Po can be far wider than the real one, as it is in PbTe and Bi₂Te₃.", "With spin–orbit coupling a gap in r²SCAN is usually too narrow, so it needn't be nearer the real one than the gap without."], "structure": {"cell": {"a": 7.277, "b": 4.09, "c": 7.132}, "sites": [["Bi", "4c", 0.2239, 0.25, 0.1049], ["F", "4c", 0.0589, 0.25, 0.3695], ["F", "4c", 0.2084, 0.25, 0.7607], ["F", "4c", 0.4058, 0.25, 0.4685]], "relaxed_in": "r²SCAN", "starting_structure": "a calculated one from the Open Quantum Materials Database"}, "values": {"refractive_index_at_long_wavelengths": 1.9, "electronic_permittivity": 3.61, "refractive_index_at_589_nm": 1.94, "birefringence_at_long_wavelengths": 0.004, "birefringence_at_589_nm": 0.004, "abbe_number": 32, "onset_of_direct_absorption_at_1_per_μm_eV": 5.7, "onset_above_band_gap_eV": 0.03, "onset_of_direct_absorption_at_10_per_μm_eV": 5.73, "direct_absorption_at_589_nm_per_μm": 0, "efficiency_of_an_ideal_solar_cell_0.5_μm_thick_by_direct_absorption_percent": 0.0}, "measured": ["Measured on BiF3 (cubic, Fm-3m): refractive index 1.74 (at 589 nm).", "Measured on BiF3 (phase not stated): refractive index 1.74 (at 589 nm)."], "ground_state": {"method": "r²SCAN", "program": "dft", "energy_above_hull_meV_per_atom": 21, "magnetic_order": "none"}, "notes_on_the_results": {"notes": ["Every transition is moved up by 0.90 eV, which without the coupling would make the least direct gap 6.93 eV, as in HSE06. The coupling narrows r²SCAN's least direct gap by 1.22 eV, to 4.80 eV, which the shift makes 5.70 eV. It narrows r²SCAN's band gap by 1.10 eV, and the same change turns the 6.77 eV in HSE06 into 5.67 eV.", "Up to 13 eV, the mean ε₂, smoothed by 0.1 eV, has peaks of 6.2 at 6.2 eV, 3.7 at 7.5 eV, 5.1 at 8.5 eV and 5.3 at 9.8 eV.", "Without the coupling, by the same functional and shift, absorption would reach 1 per μm at 6.93 eV, which is 0.16 eV above its band gap of 6.77 eV; the index at 589 nm would be 1.88; the Abbe number would be 41.6; a film's efficiency would be 0.0%.", "The remaining notes are on the crystal's structure and ground state.", "The crystal lies 21 meV per atom above another structure of this formula, in space group Pnma too but with its atoms arranged differently."]}, "run_times": {"this_property": ["r²SCAN single point (16 atoms, 54 k-points): 7 s on 4 vCPUs (AMD EPYC).", "HSE06 single point with band energies (16 atoms, 45 k-points, bands at 13 k-points): 18 s on 16 vCPUs (AMD EPYC).", "r²SCAN+SOC single point with band energies (16 atoms, 54 k-points, with a search for the band edges over many further k-points): 9 s on 16 vCPUs (AMD EPYC).", "r²SCAN+SOC single point with independent-particle optics (16 atoms, 128 k-points, 3,456-point k-mesh for the optics, 244 bands): 12 min on 16 vCPUs (AMD EPYC).", "r²SCAN single point with independent-particle optics (16 atoms, 128 k-points, 3,456-point k-mesh for the optics, 122 bands): 73 s on 16 vCPUs (AMD EPYC).", "r²SCAN single point with independent-particle optics (16 atoms, 90 k-points, 45-point k-mesh for the optics, 122 bands, k·p interpolation between the k-points): 36 s on 4 vCPUs (AMD EPYC).", "Together these used 3.8 vCPU-hours."]}}